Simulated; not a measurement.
{"formula": "TlBiSe2", "space_group": "R-3m", "property": "refractive index and optical absorption", "method": {"name": "r²SCAN with spin–orbit coupling, by independent particles, without excitons, local fields or phonons", "program": "dft"}, "notes": ["Optical spectrum by independent particles, in the DFT code with r²SCAN and spin–orbit coupling, on the structure that r²SCAN+rVV10 relaxed, without excitons, local fields or phonons. Each transition is smeared by 0.1 eV, which limits how well an onset is placed.", "The remaining notes are on the crystal's structure and ground state.", "The ground state's two gaps alone don't show whether spin–orbit coupling has inverted the bands.", "Without spin–orbit coupling, the gap in r²SCAN+rVV10 of a compound of Pb, Bi or Po can be far wider than the real one, as it is in PbTe and Bi₂Te₃.", "With spin–orbit coupling a gap in r²SCAN+rVV10 is usually too narrow, unless the bands are inverted, so it needn't be nearer the real one than the gap without."], "caution": "Some of these results are doubtful; see the notes after them.", "values": {"refractive_index_at_589_nm": null, "onset_of_direct_absorption_at_1_per_μm_eV": null}, "structure": {"cell": {"a": 4.248, "c": 22.634}, "sites": [["Tl", "3a", 0, 0, 0], ["Bi", "3b", 0, 0, 0.5], ["Se", "6c", 0, 0, 0.2396]], "relaxed_in": "r²SCAN+rVV10", "starting_structure": "a calculated one from the Materials Project"}, "ground_state": {"method": "r²SCAN+rVV10", "program": "dft", "energy_above_hull_meV_per_atom": 0, "magnetic_order": "none"}, "notes_on_the_results": {"notes": ["Since the spectrum couldn't be moved to HSE06's gap, none of the figures in these notes is given as a value.", "The coupling has inverted r²SCAN's bands, as their symmetry shows, so the gap has closed and opened again. A shift would move such a gap the wrong way. So the spectrum isn't moved to HSE06's gap. r²SCAN's least direct gap is 0.16 eV with the coupling and 0.38 without, and its band gap 0.16 and 0.38.", "Averaged over polarisations, absorption reaches 1 per μm (10⁴ cm⁻¹) at 0.28 eV, which is 0.12 eV above the band gap of 0.16 eV, and 10 per μm at 1.05 eV. At 589 nm (2.10 eV) it is 58 per μm.", "Some polarisation reaches 1 per μm at 0.27 eV, and at 0.40 eV all of them do, a spread of 0.14 eV. By axis, it is first reached at 0.27 eV across c and 0.40 eV along c.", "Up to 7 eV, the mean ε₂ has a peak of 28 at 2.3 eV.", "With the ions held, the mean permittivity is 26.35 in the static limit, for a long-wave index of 5.13 and a birefringence of 0.053. At 589 nm the mean refractive index is 4.85 (4.79 across c and 4.97 along c), with a birefringence of 0.184. That photon's energy lies above the direct gap, so the index there is the real part of a complex one, and can change fast with the wavelength. The mean index doesn't rise from 656 nm to 486, where it is 5.18 and 3.63, so it has no Abbe number.", "Sunlight (AM1.5G) offers 69.0 mA/cm² above the band gap of 0.16 eV, of which a film 500 nm thick on a mirror, with no reflection at its front, absorbs 68.1. With only the radiative loss of a perfect absorber with that gap, the film's efficiency would be 0.7%.", "Without the coupling, by the same functional and shift, absorption would reach 1 per μm at 0.88 eV, which is 0.50 eV above its band gap of 0.38 eV; at 589 nm the absorption would be 27 per μm and the index 5.51; the film's efficiency would be 6.8%."], "on_the_method": {"known_error": "Our tests don't cover a spectrum that fails its checks."}}, "run_times": {"this_property": ["r²SCAN single point, 2 runs (4 atoms): 5 s (81 k-points) and 6 s (392 k-points) on 4 vCPUs (AMD EPYC).", "r²SCAN single point with band energies, 3 runs (4 atoms, 242 k-points): from 6 s (bands at 3 k-points) to 12 s (bands at 150 k-points) on 4 vCPUs (AMD EPYC), summing to 25 s.", "HSE06 single point with band energies (4 atoms, 196 k-points, bands at 2 k-points): 17 s on 16 vCPUs (AMD EPYC).", "r²SCAN+SOC single point with band energies (4 atoms, 196 k-points, with a search for the band edges over many further k-points): 7 s on 16 vCPUs (Intel Xeon).", "r²SCAN+SOC ground state and band symmetries (4 atoms, 6×6×6 k-mesh): 14 s on 16 vCPUs (Intel Xeon).", "r²SCAN+SOC single point with independent-particle optics (4 atoms, 256 k-points, 16,384-point k-mesh for the optics, 44 empty bands): 11 min on 16 vCPUs (AMD EPYC).", "r²SCAN single point with independent-particle optics (4 atoms, 256 k-points, 16,384-point k-mesh for the optics, 22 empty bands): 55 s on 16 vCPUs (AMD EPYC).", "r²SCAN single point with independent-particle optics (4 atoms, 338 k-points, 22 empty bands): 7.3 min on 4 vCPUs (AMD EPYC).", "Together these used 4.0 vCPU-hours."]}}